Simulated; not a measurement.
{"title": "Diffusion of Ru through WC, by W vacancies", "series": ["Guests in WC, on the W site", "Ru in conducting carbides, on a metal's site"], "method": "Plane-wave PAW DFT in our DFT code, in a neutral periodic cell of the ideal crystal, of fixed size, at 0 K, with no zero-point energy or spin–orbit coupling. The learned potential PET-OMat-S 1.0 proposed starting structures, and gives none of the values. r²SCAN relaxed them with quicker settings: a 2×2×2 k-mesh, a smearing of 0.2 eV, coarser grids, larger cores for a host's late metals, and plane waves that fade out around 390 eV. r²SCAN's energies are single points at those structures, on a 6×6×6 mesh (interpolated from a coarser one) with that cutoff at 450 eV and a search for lower electronic and magnetic states, and are extrapolated from a smearing of 0.1 eV to none. PBEsol, RPBE and optB86b-vdW gave single points on the coarse mesh, with spin only where r²SCAN has moments and with those structures stretched to each one's own lattice, and take r²SCAN's correction for the mesh. HSE06 did likewise at r²SCAN's lattice, for r²SCAN's lowest form and highest saddle alone, though a hybrid on so coarse a mesh is unreliable in a conductor.", "search": "The potential found 23 forms and tried 116 paths between them. r²SCAN then made 15 relaxations, screened the saddles that could matter by single points, and made 7 climbing-image elastic bands, from bent starts. No saddle's vibrations were calculated. The search allows one vacancy, within 5.2 Å of the guest, and at most one host atom on a wrong site, so it leaves out clusters of vacancies. This is diffusion through the perfect lattice, while in a real film grain boundaries are often much faster.", "definitions": "The migration barrier is the highest saddle of the lowest path found on which the guest can travel without end, over the defect's lowest form. The pair has to travel as a whole, so the vacancy must also get round the guest, or leave it and come back. A binding energy is positive where the two attract. The activation energies are the highest saddle over the lone guest on its site, with and without the cost of making the vacancy, and hold at low temperature while few guests are paired. But where a vacancy costs less than the binding energy, most guests on these sites are paired in equilibrium, so the one with equilibrium vacancies counts from the pair, and equals the migration barrier. Clusters aren't allowed for. A guest that prefers another sort of site has to pay that difference too. A removed host atom goes to a reservoir at either of two limits. Each is where the host meets that pure element (body-centred cubic W; diamond) or, if that comes first, where the other element's vacancies cost nothing. Each method has its own limits, which are named as in r²SCAN. These are outer bounds, which ignore antisites, the host's other compounds and any that the guest would form. A relaxation volume is by how much the defect would swell the crystal at a fixed shape (which the bulk modulus also assumes), and directions are on the conventional cell's three axes.", "known_errors": "Against measurements, the main method's activation energies with equilibrium vacancies, taken at a pure element's chemical potential or midway between the two and not at these records' narrower limits, were 51% off on average (2.25 eV, and at worst 101% too high, for Mo in MoSi₂) for 10 cases in TiC, ZrC, NbC, NiAl, MoSi₂, TiSi₂, CoSi₂ and TiN, and 9 were too high. That misses our mark for the values. The other functionals erred alike. The cell's size and the search's limits explain a part. The rest, which wasn't tested, is probably that real samples are off stoichiometry, and diffuse by clusters of defects or along boundaries. So diffusion in a real film may be many decades faster. The barrier wasn't checked apart from the other terms. In tests, a final mesh 1.6 times as dense moved 9 barriers by 0.01 eV on average (0.4% of their size, and 0.03 eV at most), and 21 vacancies' formation energies by 0.03 eV on average (1.4% of their size, and 0.13 eV at most). Cells of twice the size moved 14 barriers by 0.09 eV on average (3.0% of their size, and 0.39 eV at most), and 12 vacancies' formation energies by 0.07 eV on average (2.3% of their size, and 0.29 eV at most). VASP in our DFT code's place moved 7 barriers by 0.01 eV on average (0.3% of their size, and 0.02 eV at most), and 4 vacancies' formation energies by 0.01 eV on average (0.3% of their size, and 0.02 eV at most). The search can miss a lower path or form. Of 53 routes that a test searched again, twice as hard and with other potentials, 4 ended with a saddle or a resting form over 0.1 eV lower, and 2 with one that much higher, by up to 23% of the barrier. Binding energies are less sure in proportion. The denser mesh moved 7 of them by 0.03 eV on average (9% of their size, and 0.06 eV at most), and the larger cells moved 10 by 0.04 eV (10%, and 0.14 eV at most).", "host": {"name": "WC", "structure": "WC type", "space_group": "P-6m2 (187)", "r²SCAN lattice constants, Å": [2.913, 2.913, 2.836], "r²SCAN bulk modulus, GPa": 404, "supercell": "128 sites, at least 11.34 Å from their images", "formation energy, eV per atom": {"r²SCAN": -0.23, "PBEsol": -0.25, "RPBE": -0.2, "optB86b-vdW": -0.25}, "r²SCAN mean Bader charges, e": {"W": 1.49, "C": -1.49}, "r²SCAN chemical potentials, in eV from the pure elements'": {"W-rich": {"W": 0.0, "C": -0.46}, "C-rich": {"W": -0.46, "C": 0.0}}}, "values": {"migration barrier, eV": {"r²SCAN": 4.23, "PBEsol": 4.3, "RPBE": 4.01, "optB86b-vdW": 4.17, "HSE06": 4.54}, "vacancy's formation energy, eV": {"against pure W": {"r²SCAN": 6.5, "PBEsol": 6.75, "RPBE": 6.06, "optB86b-vdW": 6.54}, "W-rich": {"r²SCAN": 6.5, "PBEsol": 6.75, "RPBE": 6.06, "optB86b-vdW": 6.54}, "C-rich": {"r²SCAN": 6.04, "PBEsol": 6.26, "RPBE": 5.66, "optB86b-vdW": 6.05}}, "activation energy with equilibrium vacancies, eV": {"W-rich": {"r²SCAN": 10.36, "PBEsol": 10.68, "RPBE": 9.71, "optB86b-vdW": 10.33}, "C-rich": {"r²SCAN": 9.9, "PBEsol": 10.19, "RPBE": 9.3, "optB86b-vdW": 9.84}}, "binding energy of the lowest pair, eV": {"r²SCAN": 0.37, "PBEsol": 0.37, "RPBE": 0.36, "optB86b-vdW": 0.38}, "activation energy at a fixed concentration of vacancies, eV": {"r²SCAN": 3.85, "PBEsol": 3.93, "RPBE": 3.65, "optB86b-vdW": 3.79}, "r²SCAN binding energy of a pair 5.05 Å apart, partly with the quicker settings, eV": 0.07, "the path's highest hop that moves the guest": {"in which": "the guest moves 2.96 Å", "its top over the lowest pair, eV": {"r²SCAN": 4.23, "PBEsol": 4.31, "RPBE": 4.01, "optB86b-vdW": 4.17, "HSE06": 4.54}}, "directions": "That barrier is for travel within the (0 0 1) plane or any equivalent. A vacancy that goes further than 5.2 Å from the guest wasn't tried, and might open more directions at that barrier.", "migration barrier in all three dimensions (an upper bound), eV": {"r²SCAN": 4.28, "PBEsol": 4.31, "RPBE": 4.09, "optB86b-vdW": 4.19}, "agreement": "r²SCAN, PBEsol, RPBE and optB86b-vdW put the migration barrier from 4.01 to 4.30 eV, a spread of 7% of r²SCAN's value."}, "rates": {"about": "Each is log₁₀ of a rate in s⁻¹, as ν exp(−E/kT) with that functional's energy. ν is 4.6 THz, the frequency in a sine-shaped well of the limiting hop's r²SCAN height, length and mass. That leaves out the entropy and the number of equivalent hops, which can add two or more decades, and an error of 0.1 eV is 0.75 decades at 400 °C.", "one pair's passages over the highest saddle": {"100 °C": {"r²SCAN": -44.4, "PBEsol": -45.4, "RPBE": -41.5, "optB86b-vdW": -43.6}, "400 °C": {"r²SCAN": -19.0, "PBEsol": -19.5, "RPBE": -17.4, "optB86b-vdW": -18.5}, "800 °C": {"r²SCAN": -7.2, "PBEsol": -7.5, "RPBE": -6.2, "optB86b-vdW": -6.9}}}, "the lowest form, in r²SCAN": {"form": "The guest is on a site of W, 0.04 Å from its centre. Empty site: W (2.8 Å from the guest).", "guest's nearest atoms' distances, Å": {"C": [2.21, 2.21, 2.21, 2.21, 2.21, 2.22]}, "guest's Bader charge, e": 0.58, "guest's Bader volume, Å³": 12.9, "guest's moment, μB": 0.0, "relaxation volume, Å³": -3.7, "atoms around the guest (x y z from it, Å)": "C 1.54 -0.89 1.31; C 0.00 1.78 1.31; C -1.54 -0.89 1.31; C -1.46 -0.84 -1.44; C 0.00 1.68 -1.44; C 1.46 -0.84 -1.44; W 0.00 0.00 -2.90; W 1.44 2.52 -0.04; W -1.46 -2.51 -0.05; W -1.44 2.52 -0.04; W 2.91 -0.01 -0.04; W -2.91 -0.01 -0.04; W 1.46 -2.51 -0.04"}, "the highest saddle, in r²SCAN": {"on a hop in which": "the guest moves 2.96 Å", "guest's nearest atoms' distances, Å": {"C": [1.9, 1.9]}, "guest's Bader charge, e": 0.72, "guest's Bader volume, Å³": 14.1, "guest's moment, μB": 0.0, "relaxation volume, Å³": -0.1, "atoms around the guest (x y z from it, Å)": "C 0.03 -1.15 -1.51; C 0.03 -1.15 1.51; W 0.03 2.49 0.00; C -1.38 1.58 -1.43; C -1.38 1.58 1.43; C 1.44 1.59 -1.44; C 1.44 1.59 1.44; W 0.03 -2.75 0.00; W -1.44 -0.18 -2.76; W -1.44 -0.18 2.76; W 1.49 -0.18 -2.76; W 1.49 -0.18 2.76; C -2.98 -1.08 -1.47; C -2.98 -1.08 1.47"}, "path": {"about": "Energies here are r²SCAN's with the quicker settings, over form A, which is the lowest with the final ones. These hops can be repeated without end, and each round advances the guest by 2.52 Å along [1 2 0] on average.", "forms": {"A": {"energy, eV": 0.0, "form": "The guest is on a site of W, 0.04 Å from its centre. Empty site: W (2.8 Å from the guest)."}, "B": {"energy, eV": 0.27, "form": "The guest is on a site of W, 0.02 Å from its centre. Empty site: W (4.1 Å from the guest)."}, "C": {"energy, eV": 0.33, "form": "The guest is on a site of W, 0.02 Å from its centre. Empty site: W (2.9 Å from the guest)."}}, "hops": [{"from": "B", "to": "C", "in which": "an atom of W moves 2.64 Å", "top, eV": 4.18}, {"from": "C", "to": "C", "in which": "an atom of W moves 2.8 Å", "top, eV": 4.08}, {"from": "C", "to": "C", "in which": "the guest moves 2.96 Å", "top, eV": 4.23}, {"from": "C", "to": "C", "in which": "an atom of W moves 2.82 Å", "top, eV": 3.48}, {"from": "C", "to": "B", "in which": "an atom of W moves 2.64 Å", "top, eV": 4.18}]}, "run_times": ["r²SCAN relaxation of the perfect supercell, in our DFT code (128 atoms): 47 s on 16 vCPUs (AMD EPYC).", "r²SCAN single points at the full cutoff, on the fine mesh with a search for lower electronic states, and on the coarse mesh, in our DFT code, 8 runs (127 to 128 atoms): 473 to 1,081 s each on 16 vCPUs (AMD EPYC).", "single points in PBEsol, RPBE, optB86b-vdW, in our DFT code, 4 runs (127 to 128 atoms): 100 to 1,841 s each on 8 vCPUs (AMD EPYC).", "relaxations of a reference crystal or molecule in each functional, in our DFT code, 8 runs (1 to 8 atoms): 5 to 17 s each on 8 vCPUs (AMD EPYC).", "a search for forms and paths with the learned potential PET-OMat-S 1.0, which only proposes structures (127 atoms): 1,017 s on 8 vCPUs (Intel Xeon).", "a stretch of the search for the lowest path, which is many r²SCAN relaxations and elastic bands, in our DFT code, 2 runs (127 atoms): 1,568 to 3,019 s each on 16 vCPUs (AMD EPYC).", "single points in HSE06, in our DFT code (127 atoms): 44 s on one H200.", "a search for single sites' forms with the learned potential PET-OMat-S 1.0, which only proposes structures, 2 runs (127 to 128 atoms): 63 to 351 s each on 4 vCPUs (AMD EPYC).", "r²SCAN relaxations of one site, in our DFT code, 2 runs (127 to 128 atoms): 47 to 191 s each on 8 vCPUs (AMD EPYC)."]}